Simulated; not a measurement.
{"formula": "C5H6ClN3", "space_group": "P2_1/c", "property": "Bader charges", "method": {"name": "r²SCAN+rVV10, with Bader's analysis of the density", "program": "our DFT code", "known_error": "In our tests on over 100 crystals, our DFT code's and VASP's mean charges of an element differed by 0.01 e in the median, and by about 0.3 e at most, in perchlorates, where our DFT code's match a calculation with all the electrons."}, "notes": ["Sites are numbered by element in the order of the structure's list, and are given only where an element's atoms differ by 0.05 e or more.", "A Bader charge is not an oxidation state: in a salt it's usually smaller, and in an alloy it also counts how the atoms share the space.", "Our own script averages the atoms' charges, and gives any maximum of the density on a bond between two like atoms of a non-metal or metalloid to those atoms.", "The remaining notes are on the crystal's structure and ground state.", "In a crystal of molecules, the gap in r²SCAN+rVV10 was typically 35 to 45% narrower than by G₀W₀ in our tests."], "structure": {"cell": {"a": 3.686, "b": 11.092, "c": 14.963, "beta": 95.8}, "sites": [["C", "4e", 0.1271, 0.0002, 0.2663], ["C", "4e", 0.1464, 0.09, 0.204], ["C", "4e", 0.2305, 0.2424, 0.5605], ["C", "4e", 0.2782, 0.0542, 0.1224], ["C", "4e", 0.3314, 0.6389, 0.6756], ["H", "4e", 0.0604, 0.7286, 0.935], ["H", "4e", 0.0675, 0.1822, 0.2162], ["H", "4e", 0.3038, 0.1991, 0.4995], ["H", "4e", 0.3808, 0.1986, 0.6183], ["H", "4e", 0.4221, 0.0998, -0.001], ["H", "4e", 0.4049, 0.7323, 0.6644], ["N", "4e", 0.2108, 0.615, 0.755], ["N", "4e", 0.3204, 0.1312, 0.0561], ["N", "4e", 0.3728, 0.5626, 0.6097], ["Cl", "4e", -0.0116, 0.0377, 0.3709]], "relaxed_in": "r²SCAN+rVV10", "starting_structure": "a measured one from the Crystallography Open Database"}, "values": {"mean_charges_e": {"C": 0.67, "H": 0.14, "N": -1.31, "Cl": -0.25}, "charges_of_unlike_sites_e": {"C1": 0.65, "C2": 0.03, "C3": 0.34, "C4": 1.11, "C5": 1.2, "H1": 0.04, "H2": 0.12, "H3": 0.04, "H4": 0.07, "H5": 0.5, "H6": 0.08}, "mean_basin_volumes_Å3": {"C": 8.3, "H": 5.7, "N": 14.8, "Cl": 30.3}}, "ground_state": {"method": "r²SCAN+rVV10", "program": "our DFT code", "energy_above_hull_meV_per_atom": 259, "magnetic_order": "none"}, "notes_on_the_results": {"notes": ["The remaining notes are on the crystal's structure and ground state.", "Its volume ends 7% smaller than in the measured structure from which it began. The calculation leaves out thermal and zero-point expansion.", "Another structure of this formula, in space group P2_1/c too, made of separate C₅H₆N₃Cl molecules whose atoms are bonded differently, lies 42 meV per atom below the crystal."]}, "run_times": {"this_property": ["Our DFT code, r²SCAN+rVV10 single point with Bader charges (60 atoms, 64 k-points): 26 s on 16 vCPUs (AMD EPYC)."]}}